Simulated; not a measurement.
{"formula": "GaV3O9", "space_group": "C2/c", "property": "band gap", "method": {"name": "HSE06, without phonons or spin–orbit coupling, but for the values that name the coupling", "program": "dft", "known_error": "In our tests on 25 oxides of early transition metals to which it gave 2 to 4 eV, HSE06 missed the measured gap, mostly an edge of absorption, by 0.4 eV on average, and was usually too wide."}, "notes": ["HSE06's band edges were sought on its k-mesh, at points where the ground state's bands lie at or near their edges, and where its own levels pointed to a narrower gap. So a place that symmetry doesn't fix is usually taken from those bands, and is only rough.", "Coordinates of k are in the reciprocal axes of the conventional cell."], "structure": {"cell": {"a": 13.937, "b": 6.938, "c": 9.948, "beta": 125.86}, "sites": [["Ga", "4c", 0.25, 0.25, 0], ["V", "4e", 0, 0.4815, 0.25], ["V", "8f", 0.1228, 0.1033, 0.1814], ["O", "4a", 0, 0, 0], ["O", "8f", 0.0732, 0.3318, 0.1949], ["O", "8f", 0.1007, 0.3823, 0.9082], ["O", "8f", 0.1645, 0.0321, 0.8443], ["O", "8f", 0.2334, 0.1286, 0.1637]], "relaxed_in": "r²SCAN", "starting_structure": "a calculated one from the Alexandria database"}, "values": {"band_gap_eV": 3.95, "gap_type": "indirect", "valence_top_at": "Γ", "conduction_bottom_at": "near k = (1, 0.2, 0)", "least_direct_gap_eV": 4.0, "least_direct_gap_at": "zone-boundary point k = (1, 0, 0)", "band_gap_with_spin_orbit_eV": 3.95}, "ground_state": {"method": "r²SCAN", "program": "dft", "energy_above_hull_meV_per_atom": 4, "band_gap_eV": 2.81, "magnetic_order": "none"}, "notes_on_the_results": {"notes": ["Spin–orbit coupling doesn't change the gap in r²SCAN on this structure, and so is taken not to change HSE06's."]}, "run_times": {"this_property": ["HSE06 single point with band energies (26 atoms, 30 k-points, bands at 1 k-point): 36 s on 16 vCPUs (AMD EPYC).", "r²SCAN+SOC single point with band energies (26 atoms, 30 k-points, with a search for the band edges over many further k-points): 33 s on 16 vCPUs (AMD EPYC).", "Together these used 18 vCPU-minutes.", "Of these, the runs added for a study of the band edges with spin–orbit coupling (methods run: r²SCAN+SOC) used 8.8 vCPU-minutes.", "A calculation may also rest on runs that weren't added for it."]}}